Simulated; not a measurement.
{"formula": "Cs3Rb(O2)4", "space_group": "I-42m", "property": "magnetic ground state among collinear orders", "method": {"name": "r²SCAN+rVV10", "program": "dft", "known_error": "On insulators without a U in our tests, it told rightly whether a magnet has a net moment or is an antiferromagnet in 124 of 135, missed measured ordered moments by 0.4 μB on average, and gave an order to 9 of 22 that really have none. Its competing phases and elements may have used any of our builds. Put on one zero, their energies agreed within 0.13 meV per atom in nine of ten, but about one magnetic run in fifty ended in another state."}, "notes": ["The moments are spins alone, and a site's is that within a sphere whose radius is about 0.4 of its atom's shortest bond.", "A label such as O1 counts that element's sites, in the structure's order.", "Where the moments lie on non-metals, the gap in r²SCAN+rVV10 can be far narrower than a hybrid functional's."], "caution": "Some of these results are doubtful; see the notes after them.", "values": {"magnetic_order": "antiferromagnetic", "kind_of_order_is_decided_in_this_method": false, "net_moment_μB_per_formula_unit": 0.0, "site_moments_μB": {"O1": [0.31, -0.31], "O2": [0.32, -0.32]}, "list_of_orders": [{"order": "the ground state's order (spins opposed in all of the O1–O2 pairs at 3.33 Å, none at 3.77 Å and none of the O1–O1 pairs at 3.97 Å)", "energy_meV_per_magnetic_atom": -1.3}, {"order": "spins opposed in all of the O1–O2 pairs at 3.33 Å, half at 3.77 Å and all of the O1–O1 pairs at 3.97 Å", "energy_meV_per_magnetic_atom": -1.0}, {"order": "spins opposed in half of the O1–O2 pairs at 3.33 Å, half at 3.77 Å and half of the O1–O1 pairs at 3.97 Å", "energy_meV_per_magnetic_atom": -0.4}, {"order": "parallel spins", "energy_meV_per_magnetic_atom": 0}]}, "structure": {"cell": {"a": 8.066, "c": 8.543}, "sites": [["Cs", "2a", 0, 0, 0], ["Cs", "4d", 0, 0.5, 0.25], ["Rb", "2b", 0, 0, 0.5], ["O", "8i", 0.1741, 0.1741, 0.2631], ["O", "8i", 0.2431, 0.2431, 0.3891]], "relaxed_in": "r²SCAN+rVV10", "starting_structure": "a calculated one from the Alexandria database"}, "ground_state": {"method": "r²SCAN+rVV10", "program": "dft", "energy_above_hull_meV_per_atom": 58}, "notes_on_the_results": {"notes": ["By their coarse meshes of k-points, the list's energies can be several meV off.", "The magnetic order is undecided, since the lowest states are too close to rank with confidence. One of them has a net moment of 2.0 μB per formula unit, and the values are for another. Spins are parallel out to 1.33 Å, and opposed in all of the O1–O2 pairs at 3.33 Å and in none at 3.77 Å. The spins form (001) layers 1.2 to 1.9 Å apart, three up and three down.", "This is the lowest state found from 17 collinear starts. The list's distances and energies, per O, are from rougher runs with fewer k-points, on the structure relaxed from parallel spins. With the full k-points, and relaxed only where that promised a gain, this state lies 1.3 meV per O below parallel spins. Relaxing this order promised next to no gain, so its structure is the one to which the parallel start relaxed. The gap depends on the order: in r²SCAN+rVV10 and on the same k-points, another state, with a net moment of 2.0 μB per formula unit, has a gap that is 0.15 eV narrower. In the rougher runs, an opposed order at −1.0 meV per O has a gap in r²SCAN+rVV10 that is 0.38 eV wider than parallel spins'. The list leaves out further states, from −0.3 up."]}}